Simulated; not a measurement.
{"formula": "Er7FeI12", "space_group": "R-3", "property": "relaxed structure and formation energy", "method": {"name": "r²SCAN+rVV10", "program": "our DFT code", "known_error": "On compounds with a large volume per atom in our tests, it missed measured formation enthalpies by 0.06 eV per atom and volumes by 1.7% on average. Its competing phases and elements may have used any of our builds. Put on one zero, their energies agreed within 0.13 meV per atom in nine of ten, but about one magnetic run in fifty ended in another state."}, "notes": ["A learned potential took the relaxation's first steps, and DFT finished it. No distortion of lower symmetry was looked for, except any that an order of spins or orbitals brings, so the crystal may be unstable against one.", "The hull is built from a list of measured and predicted phases of these elements, in the same method. Most of those were relaxed by a learned potential and then loosely by DFT, which in a few left the potential's cell as it was.", "A label such as Er1 counts that element's sites, in the structure's order.", "Our list of phases has no other structure of this formula, so none was compared.", "Er is calculated as trivalent, with its 4f electrons held in the core, so their moment and levels are left out. Its PAW file is pslibrary's, regenerated with an added f projector that was set by agreement with VASP.", "Holding 4f in the core leaves false steps in formation energy from one lanthanide to the next. The energy above the hull mostly cancels these steps. A frozen 4f shell overstates the lanthanides' contraction. In our r²SCAN tests against measured cells, insulators' volumes were typically 2% too large with Pr or Nd and 1 to 2% too small with Dy to Tm, against 0.5% too large with Y, La or Lu.", "Without a U, the gap in r²SCAN+rVV10 of a compound with moments on an open d shell can be several times too narrow.", "r²SCAN+rVV10 can choose the wrong magnetic order, or give one to a crystal that really has none."], "caution": "Some of these results are doubtful; see the notes after them.", "values": {"formation_energy_eV_per_atom": -1.338, "energy_above_hull_meV_per_atom": 0, "band_gap_eV": 0.17, "gap_is_direct": false, "least_direct_gap_eV": 0.23, "density_g_per_cm3": 6.47, "volume_Å3_per_atom": 35.31, "magnetic_order_without_4f_moments": "ferrimagnetic", "kind_of_order_is_decided_in_this_method": false, "net_moment_without_4f_moments_μB_per_formula_unit": 1.0, "dimensions_of_bonding": 3, "is_polar": false, "nearest_neighbours_Å": {"Er–Fe": 2.55, "Er–I": 2.99}, "neighbours": {"Er1": "6 I at 2.99 Å [ErI₆ octahedron]", "Er2": "1 Fe at 2.55 Å, 5 I at 3.05 to 3.34 Å and 4 Er (2 at 3.55 and 2 at 3.67 Å)", "Fe": "6 Er at 2.55 Å [octahedron]", "I1": "3 Er (1 at 3.05, 1 at 3.09 and 1 at 3.34 Å)", "I2": "3 Er (1 at 2.99, 1 at 3.14 and 1 at 3.15 Å)"}, "lowest_mixture_of_other_formulas": [{"formula": "Er12Fe2I17", "space_group": "P-1", "share_of_atoms": 0.734, "formation_energy_eV_per_atom": -1.24, "structure_is_by_analogy": true}, {"formula": "ErI3", "space_group": "R-3", "share_of_atoms": 0.263, "formation_energy_eV_per_atom": -1.603, "structure_is_by_analogy": true}, {"formula": "Fe", "share_of_atoms": 0.003}], "energy_above_that_mixture_meV_per_atom": -6}, "structure": {"cell": {"a": 15.222, "c": 10.556}, "sites": [["Er", "3a", 0, 0, 0], ["Er", "18f", 0.0431, 0.1555, 0.3653], ["Fe", "3b", 0, 0, 0.5], ["I", "18f", 0.0166, 0.5868, 0.1607], ["I", "18f", 0.0507, 0.1805, 0.8378]], "relaxed_in": "r²SCAN+rVV10", "before_relaxation": {"source": "a calculated one from the Materials Project", "space_group": "R-3", "cell": {"a": 15.437, "c": 10.684}, "sites": [["Er", "3a", 0, 0, 0], ["Er", "18f", 0.0423, 0.1544, 0.3678], ["Fe", "3b", 0, 0, 0.5], ["I", "18f", 0.0184, 0.5867, 0.1591], ["I", "18f", 0.0495, 0.1771, 0.8366]]}}, "notes_on_the_results": {"notes": ["Through its 6 I, Er1 shares edges with 6 Er. Through its 5 I, Er2 shares edges with 2 Er, and corners with 6 Er (Er–I–Er 70 to 169°). That count leaves out Fe.", "The formation energy is relative to hcp Er (taken without spin, though weak 5d moments would lower that metal by about 20 meV per atom in r²SCAN with 4f frozen), ferromagnetic bcc Fe and solid I₂.", "The relaxed crystal is itself among the listed phases, one from the Materials Project, and the Materials Project or the COD lists a sample in its space group.", "The magnetic order is undecided, since the lowest states are too close to rank with confidence.", "The gap depends on the order: in r²SCAN+rVV10 and on the same k-points, another state, with opposed spins and no net moment, has a gap that is 0.07 eV wider.", "A distortion to a lower symmetry strains the crystal by up to 0.3% and shifts atoms by up to 0.06 Å, which is averaged out in the structure that is given.", "The band gap is indirect, from a point near k = (0.25, 0.18, 0.02) to a point near k = (0.12, −0.11, 0.34). At their nearest, the two edges' k-points lie 0.25 Å⁻¹ apart. Both edges of the gap belong to the minority spin. The least direct gap within one spin lies at a point near k = (0.17, 0.17, 0). The calculation leaves out spin–orbit coupling, which may narrow or close its gap. In our tests on 207 iodides, it took 0.2 eV off the gap in the median, and up to 0.5. Here k is in the reciprocal axes of the conventional cell.", "Its bands and formation energy have no values with spin–orbit coupling, since VASP, which has to add it for this crystal, doesn't find our DFT code's moments in r²SCAN."]}, "run_times": {"relaxation_and_ground_state": ["The learned potential PET-OMat, first guess at the structure, which DFT may not use (20 atoms): 16 s on 4 vCPUs (Intel Xeon).", "Our DFT code, r²SCAN+rVV10 single point, 16 runs: from 13 s (20 atoms, 3×3×3 k-mesh, spin-polarised, light settings) to 3.1 min (40 atoms, 32 k-points, spin-polarised, light settings) on 16 vCPUs (AMD EPYC), summing to 15 min.", "Our DFT code, r²SCAN+rVV10 relaxation, 12 runs (spin-polarised): from 42 s (20 atoms, 3×3×3 k-mesh, 9 steps) to 20 min (40 atoms, 80 k-points, 9 steps) on 16 vCPUs, summing to 54 min.", "Our DFT code, r²SCAN+rVV10 single point with band energies, 3 runs (20 atoms, 4×4×4 k-mesh, spin-polarised): from 75 s (bands at 15 k-points) to 2.8 min (bands at 126 k-points) on 16 vCPUs (AMD EPYC), summing to 5.9 min."]}}